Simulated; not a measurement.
{"property": "core-level binding energies and their shifts (XPS)", "surface": "bare W(110)", "species": "AlEt3 (triethylaluminium), after a reaction on the surface. It is split into C2H5Al (bonded to the surface's W) and 2 × C2H5 (bonded to the surface's W). Within the adsorbate 2 Al–C bonds opened.", "structure_from": "r²SCAN+rVV10 in our DFT code relaxed it, after a search with a learned potential. That search was for the whole adsorbate and met this product on the way, so other products may lie lower, and the barrier to it wasn't calculated. In that functional it lies at -4.15 eV from the clean slab and the free adsorbate.", "series": ["Core levels of the products of the adsorption of compounds of Al on bare W(110), changing the ligands", "Core levels of the products of the adsorption of AlEt3 on the close-packed faces of bare metals, changing the metal", "Core levels of the products of the adsorption of AlEt3 on the metals, nitrides and oxides that meet in selective deposition, changing the surface"], "slab": "The slab was cut from the bulk crystal, with 4 atomic layers. The lowest 2 are held at the bulk's places. Here its cell has 64 W, Al, 6 C and 15 H in all, on 1.13 nm², which makes 0.88 of the added species per nm².", "definition": "A binding energy is the energy that takes one electron out of that atom's core shell, with the other electrons relaxed and the nuclei held, as in the main line of an X-ray photoelectron spectrum (XPS). It counts from the Fermi level. For a shift from a gas, the clean face's work function is added. A shift is this line less the other, so that a positive one is a higher binding energy. Its initial-state part is the change in the depth of the shell's Kohn–Sham level without a hole, and its final-state part is the rest, which is negative where the hole is better screened. Satellites, multiplets and vibrations are left out.", "method": "Plane-wave PAW DFT in VASP 6.6.1, in r²SCAN, RPBE and PBEsol, all on that one structure, with a cutoff of 450 eV, real-space projectors, Gaussian smearing of 0.15 eV, a Γ-centred 3×3 mesh, and the Coulomb kernel cut off across the vacuum. The PAW files are W_sv_GW, Al_GW, C and H. Each energy is the difference of two self-consistent total energies, with and without the hole (ΔSCF). The hole is spherical and has no spin, and the rest of the core is frozen. The runs have no spin. The electron goes to the Fermi level. Our own classical correction, for a charge and its mirror image with the calculated dipole, takes out the repulsion of the hole's periodic images. Charges are Bader's, from critic2, and count the hole's own. They're only a rough guide to a shift, since a hole makes its atom's basin swell, and the border between two atoms of one element moves easily. So a species' gain of Bader electrons overstates what the hole draws from the slab, most of all where its atom is bonded to the surface. A bond here is a distance within about 0.4 Å of the sum of two covalent radii. For H that is 0.3 Å, so a line's fragment may be named without an H that bridges to the surface.", "scale": "The calculation gives only differences, so each functional is made to match one measured line of each element, which no shift depends on: Al 2p3/2 at 72.7 eV from the Fermi level in aluminium (as given by Preobrajenski et al., 2021); C 1s at 290.84 eV in CH4 gas (as given by Wang and Chong, 2025); W 4f7/2 at 31.4 eV from the Fermi level in tungsten (as given by the X-Ray Data Booklet).", "known_errors": "Our lab check was on faces of metals, clean and with atoms or small molecules. r²SCAN missed 19 measured shifts of the substrate's own top atoms by 0.07 eV on average, or 20% of their mean size (RPBE by 0.06 eV and PBEsol by 0.06 eV), and by 0.1 at most, and had the right sign in 15 of the 15 of 0.2 eV or more. It missed 34 binding energies by 0.20 eV on average, or 0.05% (RPBE by 0.26 eV and PBEsol by 0.27 eV), and by 0.7 at most. In a change of those from one species or surface to another it missed by 0.29 eV, or 23% of the changes' mean size. That met our own marks. It had no case like this one, with such a species on this sort of substrate, so these values' errors may be larger. The scale of Al is set in a metallic crystal, and carries over to other materials less well. On such scales r²SCAN's binding energies of gases were off from measurements by -0.1 to +0.1 eV for Sn, -1.2 to -0.3 eV for Ti, -1.1 to -0.3 eV for Cr, +0.3 to +0.4 eV for Fe and +0.2 to +0.9 eV for Co (at most 0.3%), and no other element was tested. A distance between such a line and another element's has that error too, and shifts between like compounds should be surer. On the molecules by which we chose the PAW files, r²SCAN's shifts differed on average from those of all-electron PySCF, whose whole core relaxes, by 0.15 eV for Al (6%; 6 molecules; 0.09 eV in the final-state part alone), 0.05 eV for C (1%; 10 molecules; 0.03 eV in the final-state part alone) and 0.07 eV for W (1%; 4 molecules; 0.03 eV in the final-state part alone). In tests on Al, Cu or Ru, a line moved by 0.02 eV on average and 0.07 at most with the holes twice as far apart, at the same coverage (6 holes, in PBEsol); by 0.01 eV on average and 0.02 at most with a finer k-mesh (6 holes, in PBEsol); by 0.04 eV on average and 0.14 at most with a cutoff of 600 eV and exact projectors (6 holes, in r²SCAN). At the top of a tall species the holes' distance moved one by 0.11 eV. No thicker slab of a metal was tested. No shift of a surface species from a free molecule was checked against measurements, and such a one also has the error of the face's vacuum level. The lines are for this coverage, and include the field of the species in the other cells. In three PBEsol tests outside metals, a quarter of the coverage moved a line by 0.14 to 0.37 eV, or 14 to 27% of the species' change to the vacuum level. A line also depends on its structure: bonds 0.02 Å shorter moved one molecule's Hf 4f by 0.22 eV.", "substrate": {"about": "Its own lines are of a hole in a supercell of 64 atoms of the bulk crystal, at the slab's calculated lattice. The scales' crystals have lattices of their own, so even a pure metal's line can differ a little from the one that sets its scale.", "binding_energy_eV": {"W 4f7/2": {"r²SCAN": 31.39, "RPBE": 31.39, "PBEsol": 31.39}}, "clean_face's_work_function_eV": {"r²SCAN": 4.92, "RPBE": 4.68, "PBEsol": 4.92}, "work_function_with_the_species_in_r²SCAN_eV": 3.87}, "lines": [{"line": "Al 2p3/2", "atom": "Al1", "which_is": "Al in C2H5Al, bonded to C, and to 4 W of the surface", "atoms_like_it_with_itself": 1, "bond_lengths_ang": {"C": [1.98], "surface W": [2.62, 2.63, 2.9, 2.96]}, "height_over_the_clean_face's_outermost_heavy_atom_ang": 2.0, "binding_energy_eV": {"r²SCAN": 71.79, "RPBE": 71.9, "PBEsol": 71.95}, "shifts": [{"from": "free AlEt3's Al bonded to 3 C", "eV": {"r²SCAN": -2.2, "RPBE": -2.27, "PBEsol": -2.01}, "initial-state_part_in_r²SCAN_eV": 1.19, "final-state_part_in_r²SCAN_eV": -3.39}], "in_r²SCAN": {"bader_charge_without_and_with_the_hole_e": [1.55, 0.25], "species'_gain_of_bader_electrons_with_the_hole": 2.13, "correction_for_the_hole's_images_already_included_eV": 0.0}}, {"line": "C 1s", "atom": "C2", "which_is": "C in C2H5, bonded to 2 H and C, and to 3 W of the surface", "atoms_like_it_with_itself": 2, "bond_lengths_ang": {"H": [1.13, 1.14], "C": [1.52], "surface W": [2.3, 2.39, 2.41]}, "height_over_the_clean_face's_outermost_heavy_atom_ang": 1.7, "binding_energy_eV": {"r²SCAN": 284.98, "RPBE": 285.0, "PBEsol": 285.09}, "shifts": [{"from": "free AlEt3's C bonded to 2 H, C and Al", "eV": {"r²SCAN": 0.53, "RPBE": 0.35, "PBEsol": 0.52}, "initial-state_part_in_r²SCAN_eV": 3.6, "final-state_part_in_r²SCAN_eV": -3.07}], "in_r²SCAN": {"bader_charge_without_and_with_the_hole_e": [-0.53, -1.24], "species'_gain_of_bader_electrons_with_the_hole": 0.7, "range_of_the_like_atoms'_initial-state_shifts_from_this_one_eV": [0.0, 0.14], "correction_for_the_hole's_images_already_included_eV": 0.0}}, {"line": "C 1s", "atom": "C3", "which_is": "C in C2H5, bonded to 3 H and C, and to W of the surface", "atoms_like_it_with_itself": 2, "bond_lengths_ang": {"H": [1.09, 1.09, 1.15], "C": [1.52], "surface W": [2.54]}, "height_over_the_clean_face's_outermost_heavy_atom_ang": 2.6, "binding_energy_eV": {"r²SCAN": 285.34, "RPBE": 285.32, "PBEsol": 285.32}, "shifts": [{"from": "free AlEt3's C bonded to 3 H and C", "eV": {"r²SCAN": -0.09, "RPBE": -0.3, "PBEsol": -0.14}, "initial-state_part_in_r²SCAN_eV": 2.76, "final-state_part_in_r²SCAN_eV": -2.85}], "in_r²SCAN": {"bader_charge_without_and_with_the_hole_e": [-0.02, -1.09], "species'_gain_of_bader_electrons_with_the_hole": 0.64, "range_of_the_like_atoms'_initial-state_shifts_from_this_one_eV": [0.0, 0.09], "correction_for_the_hole's_images_already_included_eV": -0.01}}, {"line": "C 1s", "atom": "C4", "which_is": "C in C2H5Al, bonded to 2 H, C and Al", "atoms_like_it_with_itself": 1, "bond_lengths_ang": {"H": [1.1, 1.1], "C": [1.53], "Al": [1.98]}, "height_over_the_clean_face's_outermost_heavy_atom_ang": 4.0, "doubt": "The hole draws much of an electron from the slab, although it lies over 4 Å above the surface. That state may be weak in a spectrum, whose main line would then lie higher.", "binding_energy_eV": {"r²SCAN": 283.69, "RPBE": 283.75, "PBEsol": 283.82}, "shifts": [{"from": "free AlEt3's C bonded to 2 H, C and Al", "eV": {"r²SCAN": -0.76, "RPBE": -0.9, "PBEsol": -0.74}, "initial-state_part_in_r²SCAN_eV": 1.18, "final-state_part_in_r²SCAN_eV": -1.94}], "in_r²SCAN": {"bader_charge_without_and_with_the_hole_e": [-0.64, -1.32], "species'_gain_of_bader_electrons_with_the_hole": 0.95, "correction_for_the_hole's_images_already_included_eV": -0.11}}, {"line": "C 1s", "atom": "C5", "which_is": "C in C2H5Al, bonded to 3 H and C", "atoms_like_it_with_itself": 1, "bond_lengths_ang": {"H": [1.09, 1.09, 1.09], "C": [1.53]}, "height_over_the_clean_face's_outermost_heavy_atom_ang": 4.6, "doubt": "With a hole in every cell the work function is under 2 eV, so the species probably draws too many electrons. In one such test, putting the holes twice as far apart cut those by 30%, and the line by 0.11 eV. The hole draws much of an electron from the slab, although it lies over 4 Å above the surface. That state may be weak in a spectrum, whose main line would then lie higher.", "binding_energy_eV": {"r²SCAN": 285.06, "RPBE": 285.15, "PBEsol": 285.1}, "shifts": [{"from": "free AlEt3's C bonded to 3 H and C", "eV": {"r²SCAN": -0.37, "RPBE": -0.47, "PBEsol": -0.35}, "initial-state_part_in_r²SCAN_eV": 1.25, "final-state_part_in_r²SCAN_eV": -1.62}], "in_r²SCAN": {"bader_charge_without_and_with_the_hole_e": [-0.01, -1.12], "species'_gain_of_bader_electrons_with_the_hole": 0.8, "correction_for_the_hole's_images_already_included_eV": -0.21}}, {"line": "W 4f7/2", "atom": "W6", "which_is": "surface W bonded to H and 10 W, and to 2 C of the species", "atoms_like_it_with_itself": 2, "bond_lengths_ang": {"H": [2.03], "W": "2.73 to 3.19", "species C": [2.34, 2.53]}, "height_over_the_clean_face's_outermost_heavy_atom_ang": 0.1, "binding_energy_eV": {"r²SCAN": 31.41, "RPBE": 31.4, "PBEsol": 31.4}, "shifts": [{"from": "the substrate's own line", "eV": {"r²SCAN": 0.02, "RPBE": 0.01, "PBEsol": 0.01}, "initial-state_part_in_r²SCAN_eV": 0.18, "final-state_part_in_r²SCAN_eV": -0.16}], "in_r²SCAN": {"bader_charge_without_and_with_the_hole_e": [0.2, -0.37], "correction_for_the_hole's_images_already_included_eV": 0.0}}, {"line": "W 4f7/2", "atom": "W7", "which_is": "surface W bonded to H and 10 W, and to C and Al of the species", "atoms_like_it_with_itself": 1, "bond_lengths_ang": {"H": [2.05], "W": "2.69 to 3.22", "species C": [2.32], "species Al": [2.96]}, "height_over_the_clean_face's_outermost_heavy_atom_ang": 0.1, "binding_energy_eV": {"r²SCAN": 31.34, "RPBE": 31.34, "PBEsol": 31.35}, "shifts": [{"from": "the substrate's own line", "eV": {"r²SCAN": -0.05, "RPBE": -0.05, "PBEsol": -0.04}, "initial-state_part_in_r²SCAN_eV": 0.08, "final-state_part_in_r²SCAN_eV": -0.13}], "in_r²SCAN": {"bader_charge_without_and_with_the_hole_e": [0.12, -0.49], "correction_for_the_hole's_images_already_included_eV": 0.0}}, {"line": "W 4f7/2", "atom": "W8", "which_is": "surface W bonded to H and 10 W, and to C of the species", "atoms_like_it_with_itself": 3, "bond_lengths_ang": {"H": [2.05], "W": "2.68 to 3.19", "species C": [2.36]}, "height_over_the_clean_face's_outermost_heavy_atom_ang": 0.0, "binding_energy_eV": {"r²SCAN": 31.26, "RPBE": 31.25, "PBEsol": 31.26}, "shifts": [{"from": "the substrate's own line", "eV": {"r²SCAN": -0.13, "RPBE": -0.14, "PBEsol": -0.13}, "initial-state_part_in_r²SCAN_eV": 0.04, "final-state_part_in_r²SCAN_eV": -0.17}], "in_r²SCAN": {"bader_charge_without_and_with_the_hole_e": [0.11, -0.47], "range_of_the_like_atoms'_initial-state_shifts_from_this_one_eV": [-0.14, 0.01], "correction_for_the_hole's_images_already_included_eV": 0.0}}, {"line": "W 4f7/2", "atom": "W9", "which_is": "surface W bonded to 10 W, and to Al of the species", "atoms_like_it_with_itself": 3, "bond_lengths_ang": {"W": "2.66 to 3.28", "species Al": [2.63]}, "height_over_the_clean_face's_outermost_heavy_atom_ang": 0.0, "binding_energy_eV": {"r²SCAN": 30.96, "RPBE": 30.98, "PBEsol": 31.0}, "shifts": [{"from": "the substrate's own line", "eV": {"r²SCAN": -0.43, "RPBE": -0.41, "PBEsol": -0.4}, "initial-state_part_in_r²SCAN_eV": -0.3, "final-state_part_in_r²SCAN_eV": -0.13}], "in_r²SCAN": {"bader_charge_without_and_with_the_hole_e": [-0.39, -1.0], "range_of_the_like_atoms'_initial-state_shifts_from_this_one_eV": [-0.04, 0.22], "correction_for_the_hole's_images_already_included_eV": 0.0}}], "agreement_of_the_functionals": {"shifts_whose_sign_they_agree_on": 6, "shifts_whose_sign_they_disagree_on": 0, "other_shifts_within_0.1_eV_of_zero_in_one_or_more": 3, "their_mean_span": "0.11 eV, or 21% of the shifts' mean size"}, "clean_face's_top_atoms'_binding_energies_in_r²SCAN_eV": ["W bonded to 10 W, 0.0 Å deep: 31.16", "W bonded to 14 W, 2.2 Å deep: 31.40"], "structure": {"about": "In Å, with z along the outward normal. The atoms with lines are numbered, and the rest of the species and the slab's nearest atoms follow.", "cell_ang": [[10.951, 0.0, 0.0], [-3.65, 10.325, 0.0], [0.0, 0.0, 23.0]], "atoms": ["Al1 0.00 0.00 0.00", "C2 1.49 4.82 -0.32", "C3 0.34 4.33 0.54", "C4 -0.04 0.05 1.97", "C5 -1.21 0.82 2.58", "W6 -2.80 3.91 -1.96", "W7 -1.80 1.31 -1.95", "W8 -4.63 1.37 -2.02", "W9 0.89 1.39 -2.05", "H -1.22 0.78 3.68", "H -1.18 1.88 2.31", "H -2.18 0.43 2.24", "H -0.06 -0.99 2.32", "H 0.91 0.46 2.33", "C -3.18 3.50 0.51", "C -3.21 2.25 -0.36", "H -3.03 4.51 -0.03", "H -4.14 3.66 1.00", "H -2.38 3.47 1.24", "H -2.37 1.56 0.00", "H -4.15 1.67 -0.06", "H -0.61 3.99 -0.02", "H 0.62 3.47 1.14", "H -0.06 5.13 1.16", "H 2.43 4.29 0.03", "H 1.69 5.90 -0.03", "W -0.03 3.96 -1.94", "W 1.73 6.53 -2.01", "W 2.70 3.90 -2.05", "W -1.03 -1.27 -2.05", "W 1.76 2.66 -4.22", "W -3.70 2.63 -4.20", "W -0.06 0.06 -4.21", "W 3.61 1.35 -2.04", "W -5.55 0.06 -4.22", "W -0.99 2.65 -4.19", "W 1.74 -1.21 -1.98", "W -2.81 0.07 -4.20", "W -1.88 5.22 -4.20", "W -3.71 6.52 -2.06", "W -3.73 -1.24 -2.05", "W -5.61 3.97 -2.07", "W 2.68 0.06 -4.21", "W -6.45 2.64 -4.21", "W -4.62 5.21 -4.21", "W -1.03 6.56 -2.07", "W -6.47 -1.24 -2.04", "W -6.44 6.52 -2.07"]}, "run_times": ["the ground state of a slab in VASP, in PBEsol and then RPBE and then r²SCAN (86 atoms): 3,682 s on 16 vCPUs (AMD EPYC).", "a core hole of a slab in VASP, in PBEsol and then RPBE and then r²SCAN, 9 runs (86 atoms): 3,998 to 8,999 s each on 16 vCPUs (AMD EPYC, Intel Xeon)."]}